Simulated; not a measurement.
{"material": "amorphous Ge₃₃In₁₁Te₅₆", "family": "infrared chalcogenide glasses", "design": {"base": "Te", "second": "In", "second_percent": 11, "third": "Ge", "third_percent": 33, "fourth": null, "fourth_percent": 0}, "nominal_atomic_percent": {"Ge": 33.0, "In": 11.0, "Te": 56.0}, "method": "One cell of this glass, which learned potentials quenched from the melt and DFT then relaxed. One cell's values scatter about the glass's. The melts were cooled under a load, which was chosen to bring six trial glasses near their measured densities. So fast a quench leaves more disorder than a real glass has, and the composition may really crystallise or unmix. The cells were relaxed in r²SCAN+rVV10 at one k-point, without spin, first by VASP and then more tightly by our DFT code, which moved this cell's atoms by up to 0.15 Å. The density, the neighbours, the spectrum and HSE06's levels are our DFT code's, of the cells as it left them. The moduli, the formation energy and any dielectric constant are VASP's, of the cells as VASP had left them. A cell counts as relaxed if no force is over 0.15 eV/Å. A learned potential proposes how the ions follow a strain or a field, and directions in which it slides are pinned. That can leave one cell's modulus a fifth too high. The moduli are Voigt's averages, an upper bound. Neighbours are counted within 0.4 Å of the sum of their covalent radii but not across four-membered rings, and their means are over the atoms. The mean bond length averages each kind of bond's median. The formation energy is from the elements' crystals and molecules, whose runs had their own cutoff and k-meshes, with no correction. The electrons' responses are plain r²SCAN's. The spectrum is our DFT code's, of independent electrons on a 2×2×2 mesh, with the empty bands raised by HSE06's shift. Tauc's line is fitted where α is 100,000 to 400,000 per cm. The index is at 1550 nm, from that spectrum alone. The index leaves out the defects' absorption, below the Tauc gap or under 0.25 eV in r²SCAN. A nearly gapless cell's index can be a fifth from the others'. In plain r²SCAN this cell's gap is 0.28 eV at Γ, but it has none on the spectrum's mesh, so a gap at Γ overstates its band gap.", "check_against_measurements": {"summary": "Against measurements on chalcogenide films and glasses, this method's mean error, and its root-mean-square error in a change, were: density 3% low and 4% (32 cases, and 1 with no value); Young's modulus 14% low and 20% (32 cases); index 7% high and 11% (18 cases); dielectric constant κ 4% high and 24% (8 cases, and 2 with no value); Tauc gap 22% low and 29% (27 cases). Over amorphous materials of all sorts, they were 1% high and 2% for 50 bond lengths, and 1% high and 13% for 53 coordination numbers. Between like materials the Tauc gap did no better than predicting no change. There were too few cases to judge dielectric constant κ. No formation energy or thermal conductivity was compared. The check didn't have our DFT code's relaxation, spectra and levels, so the errors with those are untested.", "properties": {"density": {"bar": "met", "least_change_taken_as_resolved": "10%"}, "Young's modulus": {"bar": "missed, with an error in a change of 20%, against a bar of 13% and 44% for predicting no change", "least_change_taken_as_resolved": "22%"}, "refractive index": {"bar": "missed, with an error in a change of 11%, against a bar of 3.5% and 22% for predicting no change", "least_change_taken_as_resolved": "13%"}, "mean bond length": {"bar": "missed, with an error in a change of 2.7% among films, against a bar of 2% and 22% for predicting no change", "least_change_taken_as_resolved": "4%"}, "mean coordination number": {"bar": "missed, with an error in a change of 13% (15% among films), against a bar of 10% and 69% for predicting no change", "least_change_taken_as_resolved": "17%"}}, "failed": {"Tauc gap, between like materials": "an error in a change of 29%, against a bar of 9% and 24% for predicting no change"}}, "atoms_in_the_cell": {"Ge": 32, "In": 10, "Te": 54}, "density_g_per_cm3": 5.678, "youngs_modulus_gpa": null, "mean_coordination": 3.125, "mean_bond_length_angstrom": 2.754, "formation_energy_ev_per_atom": -0.029, "refractive_index": null, "tauc_gap_ev": 0.438, "bulk_modulus_gpa": null, "shear_modulus_gpa": null, "hse06_gap_between_levels_at_gamma_ev": 0.388, "failures": ["It gave no response to a field. As VASP had left it, its gap in r²SCAN is under 0.25 eV, which is too narrow for a finite field."], "structure_from_the_learned_potential": {"cubic_cell_side_angstrom": 14.433, "positions_angstrom": {"Ge": [[13.437, 4.641, 6.101], [2.537, 3.55, 6.163], [7.824, 14.328, 0.079], [1.661, 11.132, 3.388], [1.938, 13.981, 12.468], [11.864, 14.298, 11.406], [3.853, 9.962, 3.697], [2.356, 6.852, 3.632], [14.214, 9.497, 3.218], [14.064, 2.283, 11.516], [0.929, 11.119, 13.794], [2.243, 9.063, 0.045], [5.23, 13.41, 10.705], [2.855, 7.57, 12.581], [6.05, 5.321, 9.542], [8.714, 12.66, 8.959], [2.628, 1.376, 9.255], [7.665, 3.1, 2.14], [11.115, 11.619, 13.738], [4.226, 5.378, 2.446], [3.628, 2.908, 2.409], [5.655, 5.59, 13.244], [9.565, 14.321, 5.352], [13.832, 4.682, 8.664], [10.249, 6.161, 8.398], [0.894, 0.816, 4.229], [11.704, 8.307, 0.543], [7.176, 11.557, 2.328], [2.784, 9.178, 7.026], [6.887, 8.402, 8.982], [10.608, 9.458, 11.267], [11.761, 9.853, 2.816]], "In": [[11.62, 2.845, 5.348], [12.053, 5.932, 11.823], [9.783, 10.189, 6.21], [1.581, 7.778, 10.186], [7.662, 4.082, 5.622], [11.716, 2.005, 1.134], [4.428, 13.456, 1.351], [5.854, 8.492, 4.998], [13.906, 10.712, 6.967], [6.056, 0.946, 7.621]], "Te": [[5.374, 1.679, 0.858], [1.467, 4.137, 10.238], [5.203, 12.353, 3.924], [14.313, 4.645, 13.142], [5.363, 9.989, 7.368], [0.411, 14.25, 10.189], [8.554, 7.735, 6.882], [2.995, 6.717, 8.024], [6.132, 11.74, 14.328], [3.106, 5.112, 13.592], [9.184, 2.461, 0.024], [12.12, 6.873, 5.256], [7.195, 1.305, 5.063], [6.689, 5.604, 1.289], [1.658, 12.93, 1.402], [12.816, 11.782, 11.762], [7.898, 12.351, 6.517], [4.02, 13.524, 8.197], [4.647, 3.254, 8.293], [9.506, 13.314, 12.625], [5.445, 8.019, 12.253], [5.273, 5.639, 5.012], [10.452, 1.371, 7.477], [9.024, 13.346, 2.303], [8.092, 9.345, 3.42], [12.88, 4.642, 1.22], [1.514, 10.516, 9.053], [11.539, 10.1, 8.606], [3.055, 11.509, 12.126], [1.357, 12.613, 5.488], [0.161, 8.261, 5.558], [1.343, 2.361, 1.373], [13.264, 0.635, 13.709], [4.477, 8.869, 1.406], [9.529, 9.565, 14.032], [11.296, 13.024, 8.537], [8.286, 4.23, 8.369], [9.815, 4.64, 3.949], [6.956, 3.982, 11.75], [0.653, 7.552, 1.61], [0.85, 4.584, 4.125], [13.17, 8.504, 12.746], [11.934, 3.376, 10.057], [10.576, 5.893, 0.164], [9.484, 6.933, 10.903], [3.999, 1.192, 11.694], [7.664, 0.421, 9.943], [3.647, 1.559, 4.67], [12.563, 11.98, 1.391], [12.285, 0.795, 3.576], [11.87, 11.636, 5.045], [7.985, 10.557, 10.361], [0.563, 1.786, 6.87], [13.35, 7.163, 9.348]]}}, "structure_relaxed_by_dft": {"cubic_cell_side_angstrom": 14.472, "positions_angstrom": {"Ge": [[13.402, 4.67, 6.029], [2.381, 3.423, 6.295], [7.795, 14.469, 14.267], [1.739, 11.09, 3.397], [2.147, 14.113, 12.716], [11.816, 14.208, 11.447], [3.996, 10.017, 3.782], [2.952, 7.326, 3.268], [14.339, 9.435, 3.228], [13.644, 2.007, 11.372], [0.909, 11.141, 13.886], [2.205, 9.059, 0.041], [5.264, 13.486, 10.749], [2.855, 7.57, 12.596], [5.923, 5.363, 9.754], [8.665, 12.606, 8.989], [2.554, 1.302, 9.275], [7.619, 2.872, 2.093], [11.231, 11.556, 13.749], [4.335, 5.279, 2.654], [3.447, 2.884, 2.456], [5.649, 5.605, 13.36], [9.583, 14.397, 5.338], [13.816, 4.779, 8.566], [10.234, 6.054, 8.56], [0.846, 0.576, 4.543], [11.87, 8.337, 0.588], [7.254, 11.817, 2.274], [2.807, 9.292, 7.041], [6.801, 8.425, 8.882], [10.483, 9.483, 11.199], [11.857, 9.836, 2.845]], "In": [[11.57, 2.885, 5.348], [12.23, 6.064, 11.847], [9.716, 10.308, 5.93], [1.687, 7.905, 10.174], [7.691, 4.232, 5.675], [11.703, 1.997, 1.06], [4.383, 13.52, 1.418], [6.115, 8.646, 5.128], [13.893, 10.612, 6.952], [6.068, 1.046, 7.666]], "Te": [[5.279, 1.753, 0.861], [1.27, 3.992, 10.212], [5.302, 12.514, 3.942], [14.4, 4.37, 12.909], [5.308, 10.233, 7.484], [0.604, 14.162, 10.451], [8.453, 7.855, 6.742], [3.149, 6.828, 8.068], [6.05, 11.805, 14.386], [3.093, 5.1, 13.577], [9.176, 2.509, 14.382], [12.121, 6.869, 5.203], [7.202, 1.446, 5.11], [6.697, 5.488, 1.365], [1.596, 12.962, 1.485], [12.968, 11.788, 11.736], [7.884, 12.461, 6.52], [4.031, 13.631, 8.266], [4.58, 3.31, 8.363], [9.548, 13.164, 12.578], [5.465, 8.013, 12.297], [5.286, 5.687, 5.139], [10.573, 1.28, 7.452], [8.923, 13.793, 2.141], [8.262, 9.585, 3.28], [13.162, 4.457, 1.166], [1.425, 10.606, 9.059], [11.345, 9.958, 8.462], [3.091, 11.569, 12.296], [1.553, 12.503, 5.575], [0.211, 8.214, 5.569], [1.304, 2.279, 1.179], [13.271, 0.492, 13.763], [4.503, 8.868, 1.427], [9.649, 9.496, 14.047], [11.255, 12.791, 8.666], [8.116, 4.297, 8.455], [9.882, 4.846, 4.098], [6.967, 3.986, 11.866], [0.801, 7.44, 1.645], [0.941, 4.694, 4.381], [13.448, 8.491, 12.928], [11.646, 3.833, 9.728], [10.879, 5.882, 0.233], [9.526, 6.935, 11.037], [4.072, 1.262, 11.676], [7.708, 0.387, 9.945], [3.531, 1.507, 4.714], [12.51, 12.04, 1.446], [12.164, 0.866, 3.556], [12.022, 11.761, 5.074], [7.928, 10.476, 10.393], [0.515, 1.576, 7.108], [13.502, 7.25, 9.35]]}}, "structure_as_vasp_had_left_it": {"cubic_cell_side_angstrom": 14.494, "positions_angstrom": {"Ge": [[13.42, 4.679, 6.046], [2.395, 3.472, 6.297], [7.836, 14.468, 14.402], [1.717, 11.122, 3.414], [2.175, 14.114, 12.741], [11.84, 14.256, 11.454], [3.968, 10.036, 3.82], [2.915, 7.315, 3.28], [14.345, 9.457, 3.229], [13.686, 2.012, 11.39], [0.91, 11.169, 13.88], [2.196, 9.085, 0.034], [5.273, 13.468, 10.747], [2.868, 7.594, 12.616], [5.954, 5.387, 9.763], [8.71, 12.647, 9.002], [2.581, 1.306, 9.304], [7.638, 2.941, 2.131], [11.238, 11.584, 13.747], [4.327, 5.288, 2.636], [3.469, 2.882, 2.46], [5.675, 5.642, 13.375], [9.577, 14.417, 5.369], [13.851, 4.788, 8.585], [10.277, 6.057, 8.565], [0.83, 0.642, 4.538], [11.878, 8.329, 0.571], [7.25, 11.791, 2.301], [2.802, 9.298, 7.04], [6.843, 8.438, 8.941], [10.556, 9.5, 11.198], [11.865, 9.875, 2.838]], "In": [[11.598, 2.868, 5.378], [12.256, 6.066, 11.842], [9.687, 10.313, 5.936], [1.689, 7.921, 10.184], [7.702, 4.246, 5.681], [11.754, 1.997, 1.074], [4.396, 13.543, 1.438], [6.094, 8.633, 5.158], [13.901, 10.613, 6.953], [6.077, 1.057, 7.682]], "Te": [[5.324, 1.753, 0.883], [1.295, 4.02, 10.242], [5.301, 12.52, 3.973], [14.444, 4.387, 12.919], [5.31, 10.216, 7.529], [0.618, 14.184, 10.474], [8.456, 7.848, 6.769], [3.106, 6.815, 8.044], [6.052, 11.804, 14.43], [3.118, 5.117, 13.593], [9.191, 2.483, 14.457], [12.117, 6.866, 5.194], [7.213, 1.45, 5.107], [6.71, 5.536, 1.367], [1.601, 12.978, 1.48], [12.961, 11.815, 11.719], [7.866, 12.481, 6.55], [4.03, 13.653, 8.259], [4.594, 3.325, 8.407], [9.561, 13.229, 12.606], [5.48, 8.059, 12.329], [5.268, 5.676, 5.142], [10.554, 1.293, 7.507], [9.002, 13.696, 2.212], [8.24, 9.548, 3.292], [13.16, 4.488, 1.158], [1.425, 10.626, 9.059], [11.352, 9.99, 8.459], [3.121, 11.571, 12.299], [1.488, 12.559, 5.574], [0.2, 8.211, 5.558], [1.325, 2.294, 1.176], [13.31, 0.489, 13.772], [4.48, 8.884, 1.456], [9.665, 9.515, 14.047], [11.301, 12.85, 8.615], [8.142, 4.303, 8.469], [9.908, 4.843, 4.096], [7.013, 4.03, 11.889], [0.774, 7.466, 1.629], [0.894, 4.657, 4.351], [13.454, 8.518, 12.92], [11.681, 3.833, 9.762], [10.88, 5.867, 0.164], [9.546, 6.962, 11.028], [4.116, 1.23, 11.713], [7.714, 0.384, 9.974], [3.543, 1.523, 4.729], [12.574, 12.043, 1.397], [12.177, 0.837, 3.575], [12.001, 11.743, 5.052], [7.984, 10.52, 10.413], [0.524, 1.609, 7.127], [13.519, 7.272, 9.344]]}}, "notes_on_the_results": {"why_null": "Values of refractive_index that aren't known to be sound are left out. Values of youngs_modulus_gpa, bulk_modulus_gpa and shear_modulus_gpa that aren't known to be sound are left out."}, "run_times": ["melt and quench on a learned NEP in LAMMPS, and an anneal on PET-MAD-S 1.6, 6 runs (96 to 103 atoms): 683 to 1,848 s each on 4 vCPUs (AMD EPYC).", "r²SCAN+rVV10 relaxation in our DFT code, 6 runs (96 to 103 atoms): 104 to 230 s each on 8 vCPUs (AMD EPYC, Intel Xeon).", "r²SCAN optical spectrum and HSE06 levels in our DFT code, 6 runs (96 to 103 atoms): 108 to 215 s each on 16 vCPUs (AMD EPYC, Intel Xeon)."]}